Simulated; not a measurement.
{"material": "Re(0001) on MgWO₄(−111) (wolframite structure)", "family": "metal films on oxides and halides", "design": {"metal": "Re(0001)", "substrate": "MgWO4(-111)"}, "interface": "Re(0001) on MgWO₄(−111) (wolframite structure)", "metal_structure": "hcp", "model": "A clean film on a clean face, at 0 K. It is strained to a common cell with at least six of its atoms to a layer, and never to a smaller one or a multiple of that, even where the two lattices match, so it usually meets the face at many different sites. The work of adhesion is the work to part them, or twice the metal's surface energy if that is less. The contact angle follows from it by the Young–Dupré equation.", "method": "r²SCAN+rVV10 with PAW at 450 eV, in the DFT code. The learned potential PET-MAD searched for the face's reconstruction and the film's placing, and DFT relaxed the lowest that it found, with the ceramic's lower half held and the film's outer layers rigid. There is no dipole correction. Each material's crystal and surface energy, and an insulator's band edges, were calculated once beforehand, and aren't among this design's timed runs.", "check_against_measurements": {"summary": "The work of adhesion was compared with published wetting, mostly read at second hand (Harding 1970, Ogino 1973, Li 1992, Gladkikh 2015, and others). Nearly all is of liquid drops, whose works were divided by 0.78, the median ratio of the liquids' measured tensions to the calculated surface energies. On 46 pairs, changes were 0.73 J/m² off, against 0.84 for predicting none, but changes of substrate alone were no better than predicting none, and Fe, Co and Ni on silica came out about 1 J/m² too low. So the least change is supported only for a change of metal. A single contact angle, fitted to all pairs, does better, at 0.60. Pairs that reacted in the laboratory were left out, though some are allowed here, such as Ti on MgO. The angle was not scored, and the height and the barrier are unchecked. Three pairs that were found later, on Y₂O₃ and BaTiO₃, were missed by 0.4 to 0.6 J/m², and leave those figures nearly as they are. Only 16 of the listed crystals were compared, so the rest are unchecked, as are films of Sb, Bi and compounds.", "properties": {"work of adhesion": {"bar": "missed, with an error in a change of 0.73 J/m² where at most 0.45 was allowed, and 73% of signs right where 80% were needed", "least_change_taken_as_resolved": "0.8 J/m²"}}, "failed": {"a work of adhesion's change between two substrates": "an error in a change of 0.68 J/m², against a bar of 0.45 and 0.60 for predicting no change"}}, "known_limit": "The work to part is the strained film's, while the metal's surface energy is the unstrained one. The contact angle, the cap on the work of adhesion and any interface energy therefore mix the two, and may be biased where the strain changes the film's area by over 5%, as it does in this cell. The size of that bias wasn't calculated.", "warnings": ["A barrier below about 1 eV may be no barrier at all, since r²SCAN's Fermi level stops near its own conduction edge, which lies up to 0.8 eV below HSE06's.", "There is no Hubbard U, and no spin unless the metal is a magnet, so electrons that pass to the oxide's cations are poorly described."], "caution": "Some of these results are doubtful; see the notes after them.", "work_of_adhesion_J_per_m2": 1.42, "work_to_part_J_per_m2": 1.42, "work_to_part_before_sides_relax_J_per_m2": 3.58, "work_to_part_by_PET_MAD_J_per_m2": 1.25, "given_back_as_sides_relax_J_per_m2": {"film": 0.24, "ceramic": 1.92}, "contact_angle_degrees": 124, "metal_surface_energy_J_per_m2": 3.21, "ceramic_surface_energy_mean_of_both_faces_J_per_m2": 1.1, "first_layer_above_highest_ceramic_atom_angstrom": 1.19, "first_layer_to_nearest_ceramic_atom": {"Re–O": {"least_angstrom": 2.0, "mean_angstrom": 2.35, "film_atoms": 19, "film_atoms_near_the_least": 13, "near_means_within_angstrom": 0.35}, "Re–Mg": {"least_angstrom": 2.9, "mean_angstrom": 3.52, "film_atoms": 19, "film_atoms_near_the_least": 7, "near_means_within_angstrom": 0.35}, "Re–W": {"least_angstrom": 2.55, "mean_angstrom": 3.37, "film_atoms": 19, "film_atoms_near_the_least": 5, "near_means_within_angstrom": 0.35}}, "in_the_top_angstrom_of_a_cell_of_the_bare_face": "5 O and 1 Mg", "area_angstrom2": 133.7, "film_principal_strains": [0.0509, 0.0205], "angle_as_laid_between_film_shortest_in_plane_bond_and_face_shortest_repeat_degrees": 21.2, "k_mesh": [4, 2, 1], "electron_barrier_with_HSE06_edges_eV": 0.94, "ceramic_HSE06_gap_on_its_mesh_eV": 4.88, "barrier_range_over_the_middle_atoms_eV": 0.79, "barrier_definition": "The bulk's HSE06 conduction edge, lined up on the electrostatic potential at the slab's middle atoms, less the slab's r²SCAN+rVV10 Fermi level. The range is the span of those atoms' line-ups. That span is between single sites of a thin, relaxed slab, and isn't the mean's error. In 173 test designs the innermost atoms alone moved the mean by at most about 0.25 eV.", "bulk_HSE06_and_r2SCAN_edges_seconds_on_16_CPUs": 31, "crystals": ["MgWO₄ is indexed in P2/c, with a = 4.668 Å, b = 5.663 Å, c = 4.911 Å, β = 90.5°, as DFT relaxed it. It started from the Crystallography Open Database's entry 9013903, which PET-MAD relaxed first."], "structure_relaxed_by_PET_MAD": {"cell_angstrom": [[-3.546, 6.604, 0.0], [-16.698, -6.604, 0.0], [0.0, 0.0, 27.337]], "elements": ["O", "O", "O", "O", "O", "O", "O", "O", "O", "Mg", "Mg", "Mg", "W", "W", "W", "O", "O", "O", "O", "O", "O", "W", "W", "W", "Mg", "Mg", "Mg", "O", "O", "O", "O", "O", "O", "O", "O", "O", "O", "O", "O", "O", "O", "O", "O", "O", "O", "Mg", "Mg", "Mg", "W", "W", "W", "O", "O", "O", "O", "O", "O", "W", "W", "W", "Mg", "Mg", "Mg", "O", "O", "O", "O", "O", "O", "O", "O", "O", "O", "O", "O", "O", "O", "O", "O", "O", "O", "Mg", "Mg", "Mg", "W", "W", "W", "O", "O", "O", "O", "O", "O", "W", "W", "W", "Mg", "Mg", "Mg", "O", "O", "O", "O", "O", "O", "O", "O", "O", "Re", "Re", "Re", "Re", "Re", "Re", "Re", "Re", "Re", "Re", "Re", "Re", "Re", "Re", "Re", "Re", "Re", "Re", "Re", "Re", "Re", "Re", "Re", "Re", "Re", "Re", "Re", "Re", "Re", "Re", "Re", "Re", "Re", "Re", "Re", "Re", "Re", "Re", "Re", "Re", "Re", "Re", "Re", "Re", "Re", "Re", "Re", "Re", "Re", "Re", "Re", "Re", "Re", "Re", "Re", "Re", "Re", "Re", "Re", "Re", "Re", "Re", "Re", "Re", "Re", "Re", "Re", "Re", "Re", "Re", "Re", "Re", "Re", "Re", "Re", "Re"], "positions_angstrom": [[-4.333, 5.964, 5.558], [-14.283, -0.64, 5.558], [-7.535, -0.64, 5.558], [-4.978, -0.761, 5.5], [-18.474, -0.761, 5.5], [-11.726, -0.761, 5.5], [-9.316, 1.388, 5.835], [-2.568, 1.388, 5.835], [-16.064, 1.388, 5.835], [-11.248, 1.281, 6.33], [-4.5, 1.281, 6.33], [-14.45, -5.323, 6.33], [-6.016, -1.809, 6.505], [-2.814, 4.795, 6.505], [-12.764, -1.809, 6.505], [-6.49, 1.796, 6.384], [-16.44, -4.808, 6.384], [-13.238, 1.796, 6.384], [-10.918, 3.505, 6.311], [-4.17, 3.505, 6.311], [-14.12, -3.099, 6.311], [-7.949, 0.702, 6.677], [-1.201, 0.702, 6.677], [-14.696, 0.702, 6.677], [-6.141, 3.83, 6.902], [-16.091, -2.774, 6.902], [-9.344, -2.774, 6.902], [-8.216, 3.82, 7.237], [-18.166, -2.784, 7.237], [-11.418, -2.784, 7.237], [-2.468, -0.82, 7.54], [-15.963, -0.82, 7.54], [-9.216, -0.82, 7.54], [-6.461, -0.695, 7.842], [-3.259, 5.909, 7.842], [-13.209, -0.695, 7.842], [-10.97, 1.098, 8.379], [-4.222, 1.098, 8.379], [-14.172, -5.506, 8.379], [-8.28, 1.204, 8.526], [-1.533, 1.204, 8.526], [-15.028, 1.204, 8.526], [-5.964, 3.157, 8.833], [-15.914, -3.447, 8.833], [-9.166, -3.447, 8.833], [-7.978, 3.1, 9.286], [-17.928, -3.504, 9.286], [-11.18, -3.504, 9.286], [-2.831, -0.259, 9.321], [-16.327, -0.259, 9.321], [-9.579, -0.259, 9.321], [-9.992, 3.527, 9.45], [-3.245, 3.527, 9.45], [-13.194, -3.077, 9.45], [-4.191, -1.393, 9.581], [-17.686, -1.393, 9.581], [-10.939, -1.393, 9.581], [-11.343, 2.393, 9.701], [-4.582, 2.392, 9.688], [-14.543, -4.206, 9.704], [-6.226, -1.061, 9.84], [-19.711, -1.004, 9.852], [-12.949, -1.037, 9.834], [-5.083, 5.594, 10.313], [-15.003, -0.999, 10.287], [-8.269, -1.018, 10.312], [-12.728, 0.89, 10.458], [-6.052, 0.867, 10.453], [-15.925, -5.695, 10.551], [-10.043, 1.036, 10.649], [-3.326, 1.015, 10.669], [-16.817, 1.05, 10.655], [-7.826, 2.803, 11.461], [-17.781, -3.79, 11.234], [-10.947, -3.772, 11.32], [-11.751, 2.955, 11.451], [-5.043, 2.882, 11.439], [-15.045, -3.513, 11.409], [-5.994, -1.784, 11.962], [-2.927, 5.008, 11.813], [-12.704, -1.663, 11.883], [-4.838, 4.819, 12.276], [-14.708, -1.695, 12.25], [-8.085, -1.753, 12.266], [-6.467, 1.399, 12.161], [-16.578, -4.881, 12.082], [-13.328, 1.525, 12.086], [-6.652, 5.425, 12.938], [-17.195, -0.941, 13.115], [-10.051, -1.154, 12.985], [-7.863, 0.346, 12.729], [-1.011, 0.482, 12.833], [-14.618, 0.349, 12.57], [-8.058, 4.19, 12.817], [-18.589, -2.293, 13.141], [-11.495, -2.452, 13.01], [-9.939, 0.814, 12.587], [-3.141, 0.858, 12.648], [-16.836, 0.944, 12.612], [-11.914, 1.029, 13.252], [-5.204, 0.546, 13.174], [-15.169, -5.11, 13.322], [-9.337, 2.013, 14.086], [-3.172, 2.672, 13.554], [-12.54, -4.12, 13.617], [-6.483, 2.835, 13.418], [-17.128, -3.524, 13.466], [-9.938, -3.658, 13.406], [-18.507, 2.014, 15.352], [-20.991, 3.101, 15.452], [-16.337, 3.86, 15.166], [-18.888, 4.956, 15.442], [-21.489, 5.898, 15.17], [-11.254, 4.656, 15.417], [-13.957, 5.546, 15.199], [-16.618, 6.597, 15.323], [-15.717, 1.142, 15.386], [-9.022, 6.428, 15.237], [-11.707, 7.27, 15.265], [-14.567, 8.36, 15.269], [-13.462, 2.848, 15.406], [-4.15, 6.862, 15.29], [-6.696, 8.172, 15.428], [-9.524, 9.21, 15.399], [-8.723, 3.648, 15.218], [-7.094, 10.753, 15.115], [-6.427, 5.36, 15.247], [-16.867, 2.326, 17.422], [-19.495, 3.365, 17.47], [-14.628, 4.095, 17.367], [-17.264, 5.116, 17.436], [-20.004, 6.159, 17.432], [-9.648, 4.821, 17.41], [-12.378, 5.854, 17.389], [-15.0, 6.851, 17.359], [-14.138, 1.281, 17.416], [-7.415, 6.518, 17.367], [-10.095, 7.584, 17.366], [-12.785, 8.602, 17.402], [-11.889, 3.037, 17.427], [-19.126, 0.56, 17.358], [-5.096, 8.195, 17.426], [-7.833, 9.314, 17.448], [-10.568, 10.386, 17.366], [-22.243, 4.435, 17.338], [-4.72, 5.453, 17.346], [-18.512, 2.11, 19.612], [-21.203, 3.152, 19.612], [-16.249, 3.848, 19.612], [-18.94, 4.89, 19.612], [-21.631, 5.933, 19.612], [-11.295, 4.543, 19.612], [-13.986, 5.585, 19.612], [-16.677, 6.628, 19.612], [-15.822, 1.067, 19.612], [-9.032, 6.28, 19.612], [-11.723, 7.323, 19.612], [-14.413, 8.366, 19.612], [-13.558, 2.805, 19.612], [-4.078, 6.976, 19.612], [-6.769, 8.018, 19.612], [-9.46, 9.061, 19.612], [-8.604, 3.5, 19.612], [-7.196, 10.799, 19.612], [-6.341, 5.238, 19.612], [-16.861, 2.341, 21.836], [-19.552, 3.384, 21.836], [-14.598, 4.079, 21.836], [-17.289, 5.122, 21.836], [-19.979, 6.165, 21.836], [-9.644, 4.774, 21.836], [-12.335, 5.817, 21.836], [-15.025, 6.86, 21.836], [-14.17, 1.299, 21.836], [-7.381, 6.512, 21.836], [-10.072, 7.555, 21.836], [-12.762, 8.598, 21.836], [-11.907, 3.036, 21.836], [-19.124, 0.603, 21.836], [-5.118, 8.25, 21.836], [-7.808, 9.293, 21.836], [-10.499, 10.336, 21.836], [-22.243, 4.427, 21.836], [-4.69, 5.47, 21.836]]}, "structure_relaxed_by_DFT": {"cell_angstrom": [[-3.546, 6.604, 0.0], [-16.698, -6.604, 0.0], [0.0, 0.0, 27.337]], "elements": ["O", "O", "O", "O", "O", "O", "O", "O", "O", "Mg", "Mg", "Mg", "W", "W", "W", "O", "O", "O", "O", "O", "O", "W", "W", "W", "Mg", "Mg", "Mg", "O", "O", "O", "O", "O", "O", "O", "O", "O", "O", "O", "O", "O", "O", "O", "O", "O", "O", "Mg", "Mg", "Mg", "W", "W", "W", "O", "O", "O", "O", "O", "O", "W", "W", "W", "Mg", "Mg", "Mg", "O", "O", "O", "O", "O", "O", "O", "O", "O", "O", "O", "O", "O", "O", "O", "O", "O", "O", "Mg", "Mg", "Mg", "W", "W", "W", "O", "O", "O", "O", "O", "O", "W", "W", "W", "Mg", "Mg", "Mg", "O", "O", "O", "O", "O", "O", "O", "O", "O", "Re", "Re", "Re", "Re", "Re", "Re", "Re", "Re", "Re", "Re", "Re", "Re", "Re", "Re", "Re", "Re", "Re", "Re", "Re", "Re", "Re", "Re", "Re", "Re", "Re", "Re", "Re", "Re", "Re", "Re", "Re", "Re", "Re", "Re", "Re", "Re", "Re", "Re", "Re", "Re", "Re", "Re", "Re", "Re", "Re", "Re", "Re", "Re", "Re", "Re", "Re", "Re", "Re", "Re", "Re", "Re", "Re", "Re", "Re", "Re", "Re", "Re", "Re", "Re", "Re", "Re", "Re", "Re", "Re", "Re", "Re", "Re", "Re", "Re", "Re", "Re"], "positions_angstrom": [[-4.333, 5.964, 5.558], [-14.283, -0.64, 5.558], [-7.535, -0.64, 5.558], [-4.978, -0.761, 5.5], [-18.474, -0.761, 5.5], [-11.726, -0.761, 5.5], [-9.316, 1.388, 5.835], [-2.568, 1.388, 5.835], [-16.064, 1.388, 5.835], [-11.248, 1.281, 6.33], [-4.5, 1.281, 6.33], [-14.45, -5.323, 6.33], [-6.016, -1.809, 6.505], [-2.814, 4.795, 6.505], [-12.764, -1.809, 6.505], [-6.49, 1.796, 6.384], [-16.44, -4.808, 6.384], [-13.238, 1.796, 6.384], [-10.918, 3.505, 6.311], [-4.17, 3.505, 6.311], [-14.12, -3.099, 6.311], [-7.949, 0.702, 6.677], [-1.201, 0.702, 6.677], [-14.696, 0.702, 6.677], [-6.141, 3.83, 6.902], [-16.091, -2.774, 6.902], [-9.344, -2.774, 6.902], [-8.216, 3.82, 7.237], [-18.166, -2.784, 7.237], [-11.418, -2.784, 7.237], [-2.468, -0.82, 7.54], [-15.963, -0.82, 7.54], [-9.216, -0.82, 7.54], [-6.461, -0.695, 7.842], [-3.259, 5.909, 7.842], [-13.209, -0.695, 7.842], [-10.97, 1.098, 8.379], [-4.222, 1.098, 8.379], [-14.172, -5.506, 8.379], [-8.28, 1.204, 8.526], [-1.533, 1.204, 8.526], [-15.028, 1.204, 8.526], [-5.964, 3.157, 8.833], [-15.914, -3.447, 8.833], [-9.166, -3.447, 8.833], [-7.978, 3.1, 9.286], [-17.928, -3.504, 9.286], [-11.18, -3.504, 9.286], [-2.831, -0.259, 9.321], [-16.327, -0.259, 9.321], [-9.579, -0.259, 9.321], [-9.992, 3.527, 9.45], [-3.245, 3.527, 9.45], [-13.194, -3.077, 9.45], [-4.191, -1.393, 9.581], [-17.686, -1.393, 9.581], [-10.939, -1.393, 9.581], [-11.346, 2.395, 9.711], [-4.591, 2.394, 9.702], [-14.55, -4.206, 9.716], [-6.208, -1.042, 9.873], [-19.701, -1.0, 9.866], [-12.947, -1.035, 9.865], [-5.071, 5.583, 10.277], [-15.0, -1.005, 10.263], [-8.259, -1.024, 10.273], [-12.716, 0.895, 10.462], [-6.022, 0.893, 10.453], [-15.924, -5.682, 10.498], [-10.027, 1.035, 10.643], [-3.3, 1.022, 10.652], [-16.806, 1.038, 10.655], [-7.83, 2.826, 11.445], [-17.769, -3.741, 11.235], [-10.957, -3.79, 11.312], [-11.752, 2.976, 11.439], [-5.026, 2.907, 11.444], [-15.031, -3.513, 11.41], [-5.982, -1.764, 11.929], [-2.892, 5.013, 11.804], [-12.722, -1.697, 11.856], [-4.806, 4.894, 12.276], [-14.743, -1.678, 12.242], [-8.074, -1.745, 12.22], [-6.431, 1.417, 12.195], [-16.58, -4.897, 12.067], [-13.303, 1.522, 12.117], [-6.656, 5.416, 12.914], [-17.054, -1.082, 13.08], [-10.061, -1.22, 12.935], [-7.834, 0.324, 12.608], [-1.054, 0.436, 12.637], [-14.605, 0.337, 12.541], [-8.049, 4.196, 12.797], [-18.559, -2.34, 13.106], [-11.504, -2.488, 12.972], [-9.906, 0.748, 12.586], [-3.117, 0.856, 12.63], [-16.804, 0.875, 12.629], [-11.854, 1.028, 13.192], [-5.134, 0.541, 13.101], [-15.166, -5.19, 13.277], [-9.299, 1.876, 14.141], [-3.125, 2.679, 13.535], [-12.501, -4.146, 13.578], [-6.46, 2.862, 13.41], [-17.147, -3.626, 13.472], [-9.911, -3.667, 13.411], [-18.496, 1.944, 15.359], [-20.973, 3.037, 15.452], [-16.258, 3.833, 15.198], [-18.88, 4.875, 15.426], [-21.453, 5.87, 15.166], [-11.201, 4.596, 15.415], [-13.911, 5.524, 15.265], [-16.645, 6.582, 15.398], [-15.658, 1.105, 15.392], [-9.009, 6.452, 15.293], [-11.677, 7.256, 15.325], [-14.543, 8.3, 15.289], [-13.445, 2.784, 15.422], [-4.067, 6.838, 15.376], [-6.633, 8.114, 15.451], [-9.495, 9.147, 15.411], [-8.704, 3.568, 15.193], [-7.043, 10.734, 15.139], [-6.389, 5.314, 15.252], [-16.822, 2.278, 17.386], [-19.48, 3.306, 17.468], [-14.585, 4.064, 17.362], [-17.24, 5.085, 17.412], [-19.946, 6.107, 17.41], [-9.62, 4.785, 17.394], [-12.362, 5.813, 17.393], [-14.983, 6.83, 17.378], [-14.138, 1.254, 17.464], [-7.374, 6.494, 17.38], [-10.048, 7.554, 17.429], [-12.752, 8.571, 17.394], [-11.877, 3.01, 17.436], [-19.076, 0.53, 17.389], [-5.064, 8.159, 17.462], [-7.8, 9.27, 17.413], [-10.55, 10.35, 17.343], [-22.199, 4.39, 17.337], [-4.681, 5.41, 17.353], [-18.457, 2.101, 19.629], [-21.148, 3.144, 19.629], [-16.194, 3.839, 19.629], [-18.884, 4.881, 19.629], [-21.575, 5.924, 19.629], [-11.24, 4.534, 19.629], [-13.93, 5.576, 19.629], [-16.621, 6.619, 19.629], [-15.766, 1.058, 19.629], [-8.976, 6.272, 19.629], [-11.667, 7.314, 19.629], [-14.358, 8.357, 19.629], [-13.503, 2.796, 19.629], [-4.022, 6.967, 19.629], [-6.713, 8.01, 19.629], [-9.404, 9.052, 19.629], [-8.549, 3.491, 19.629], [-7.14, 10.79, 19.629], [-6.286, 5.229, 19.629], [-16.806, 2.332, 21.854], [-19.496, 3.375, 21.854], [-14.542, 4.07, 21.854], [-17.233, 5.113, 21.854], [-19.924, 6.156, 21.854], [-9.588, 4.766, 21.854], [-12.279, 5.808, 21.854], [-14.97, 6.851, 21.854], [-14.115, 1.29, 21.854], [-7.325, 6.504, 21.854], [-10.016, 7.546, 21.854], [-12.706, 8.589, 21.854], [-11.852, 3.028, 21.854], [-19.069, 0.595, 21.854], [-5.062, 8.241, 21.854], [-7.752, 9.284, 21.854], [-10.443, 10.327, 21.854], [-22.187, 4.418, 21.854], [-4.634, 5.461, 21.854]]}, "notes_on_the_results": {"warnings": ["The ceramic's top, from which the height is taken, is at its highest O, and 0.60 Å above the bare face's. Of the atoms in its outer 1 Å, 4 of 15 O have risen by 0.17 to 0.60 Å, 3 of 3 W have risen by 0.25 to 0.56 Å, 2 of 15 O have sunk by 0.12 Å and 1 of 3 Mg has sunk by 0.12 Å. The rest have kept their heights within 0.1 Å."]}, "run_times": ["search of a film's placings with PET-MAD (184 atoms): 239 s on 16 vCPUs (Intel Xeon).", "r²SCAN+rVV10 relaxation of a slab, 6 runs (76 to 184 atoms): 49 to 1,479 s each on 16 vCPUs (AMD EPYC, Intel Xeon).", "r²SCAN+rVV10 levels of a slab (184 atoms): 209 s on 16 vCPUs (Intel Xeon)."]}